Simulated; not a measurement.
{"material": "amorphous Al₃₈Zr₂₄Ta₂₁Nb₁₇ oxide", "nominal_atomic_percent": {"Al": 12.67, "Nb": 5.67, "O": 66.67, "Ta": 7.0, "Zr": 8.0}, "how_its_cells_were_made": "The learned potential PET-MAD-S 1.6 cooled 6 melts of about 100 atoms (starting temperature 2800 to 4100 K) at 62 to 90 K/ps, with its pressure corrected to DFT's, to 45% of their starting temperature, and then to 300 K in a few ps. VASP, in r²SCAN+rVV10 without spin, then relaxed each glass's atoms and volume at 0 K. Springs kept the hot anions from pairing. So fast a quench leaves more disorder than a real glass has, and the composition may really crystallise or unmix.", "cell": "Number 2 of 6. One cell's values scatter about the glass's.", "atoms_in_the_cell": {"Al": 13, "Nb": 6, "O": 68, "Ta": 7, "Zr": 8}, "structure": {"method": "A learned potential's quench, last relaxed in r²SCAN+rVV10 by our DFT code.", "cubic_cell_side_angstrom": 10.668, "positions_angstrom": {"Al": [[8.17, 7.24, 5.44], [0.79, 7.89, 9.43], [8.0, 10.56, 5.92], [5.12, 9.96, 6.26], [1.34, 5.3, 2.64], [2.78, 7.63, 4.32], [2.79, 3.24, 1.7], [6.74, 9.54, 3.62], [5.3, 8.88, 1.07], [5.98, 1.68, 4.55], [6.89, 0.23, 8.79], [10.0, 1.39, 7.66], [0.46, 6.16, 5.78]], "Nb": [[6.83, 7.82, 8.68], [5.64, 1.57, 1.0], [10.0, 5.07, 10.6], [8.58, 9.47, 0.52], [6.72, 4.79, 10.31], [4.88, 4.71, 4.41]], "O": [[0.65, 5.27, 7.25], [7.84, 9.08, 4.95], [2.5, 7.59, 8.63], [3.81, 3.69, 3.39], [5.72, 9.5, 9.17], [6.44, 3.51, 4.61], [7.79, 10.31, 2.43], [1.87, 1.81, 0.91], [0.32, 9.06, 4.05], [1.97, 3.47, 6.0], [4.8, 2.01, 5.92], [6.67, 10.42, 7.04], [1.38, 9.97, 1.85], [1.09, 1.81, 7.58], [1.78, 7.43, 5.83], [7.21, 7.59, 6.93], [10.64, 5.81, 1.62], [8.37, 1.24, 8.38], [4.87, 10.55, 1.12], [9.32, 2.86, 1.4], [1.63, 7.31, 0.26], [7.75, 1.32, 4.9], [2.34, 1.5, 4.33], [5.5, 5.87, 0.61], [7.5, 6.21, 9.25], [2.9, 5.16, 8.66], [2.66, 4.99, 1.2], [0.61, 5.18, 4.37], [1.62, 10.34, 5.85], [3.09, 9.29, 3.91], [5.57, 10.51, 4.6], [4.96, 7.03, 8.7], [5.42, 4.32, 9.07], [9.75, 2.79, 6.46], [9.89, 7.42, 5.84], [7.3, 0.48, 10.64], [5.8, 8.33, 2.72], [8.21, 9.18, 9.27], [9.67, 10.58, 6.51], [6.22, 1.78, 2.75], [4.74, 4.76, 6.48], [5.66, 1.57, 8.92], [1.33, 3.52, 2.71], [5.86, 5.61, 3.1], [2.25, 10.25, 9.72], [10.56, 9.11, 10.59], [8.3, 5.41, 5.81], [4.25, 2.69, 0.87], [0.63, 3.97, 9.72], [4.01, 8.18, 0.17], [4.44, 8.38, 6.65], [7.99, 6.91, 3.7], [8.65, 4.02, 9.66], [9.09, 8.06, 1.68], [6.88, 8.21, 0.54], [8.08, 5.53, 1.06], [10.22, 6.54, 9.59], [9.22, 3.29, 3.98], [3.86, 10.66, 7.33], [7.05, 3.15, 7.1], [3.33, 2.75, 8.01], [0.37, 8.77, 7.96], [10.61, 1.09, 3.7], [10.53, 1.26, 9.53], [6.87, 2.98, 0.3], [1.9, 6.98, 2.95], [3.93, 6.41, 4.84], [9.67, 0.41, 1.05]], "Ta": [[7.08, 6.74, 2.15], [0.24, 9.09, 6.18], [8.2, 3.61, 5.63], [0.99, 0.4, 0.16], [1.63, 10.46, 3.73], [1.63, 3.86, 8.0], [5.27, 2.95, 7.72]], "Zr": [[8.74, 2.03, 10.33], [3.75, 6.52, 7.05], [0.61, 3.04, 4.5], [2.74, 1.44, 6.42], [3.42, 6.28, 10.43], [8.87, 1.52, 2.84], [0.48, 7.99, 1.79], [3.74, 9.19, 8.85]]}}, "density": {"method": "The volume that VASP's r²SCAN+rVV10 gave after the learned potential's quench.", "known_error": "It was 4% from the measured density (root mean square) in 45 oxide glasses and dense films.", "g_per_cm3": 5.46}, "thermal_conductivity": {"method": "Calculated by the harmonic theory of Allen and Feldman, in r²SCAN+rVV10 without spin, by our plane-wave PAW DFT code. That relaxed the cell's atoms again at its volume, to 0.003 eV/Å, and found its force constants by perturbation theory, at 500 eV and Γ. They were interpolated to 4×4×4 wavevectors, with the long-ranged forces of the Born charges. A mode's diffusivity sums its couplings to the others by the heat flux, and we gave that sum's delta function a Gaussian's standard deviation of 1.2 meV, which is four spacings of the lower half of the modes. The modes have Bose–Einstein statistics, and the structure is frozen at every temperature. Anharmonicity, the long free paths of sound waves, any electrons' heat and a film's interfaces are left out.", "known_error": "It usually reads low, and it failed its check on films. For about 55 bulk oxide glasses at room temperature, it gave a median 0.8 of the measured value, and 0.65 to 1.1 for eight in ten. About a quarter of those were measured as diffusivities, which we multiplied by our own heat capacities. For 19 oxide and nitride films the median was 0.8 too, but that range was 0.5 to 1.6, and it predicted the changes between one laboratory's films no better than assuming none. In–Zn and In–Ga–Zn oxides read 0.45 to 0.75, and no oxide of Hf or Zr could be checked. Other temperatures are nearly unchecked, and the cold values can be much lower still, as Si₃N₄'s was at 100 K.", "at_300_k_w_per_m_k": 0.977, "along_x_y_and_z_at_300_k_w_per_m_k": [0.926, 1.06, 0.943], "by_temperature_w_per_m_k": {"100 K": 0.44, "150 K": 0.638, "200 K": 0.787, "250 K": 0.897, "300 K": 0.977, "400 K": 1.08, "500 K": 1.14, "600 K": 1.18}}, "dielectric_response": {"method": "Perturbation theory in r²SCAN+rVV10 by our DFT code, on a shifted 2×2×2 mesh, with the ions' part from the harmonic modes at Γ. One soft mode can dominate that part in a cell.", "known_error": "These weren't themselves checked against measurements. In 356 oxide cells both constants were a median 2% above those of a method in VASP, whose static constant erred by about 25% against measured oxides. That one was 1.6 to 1.8 times too high for five of nine films with much La or Zr, and only 0.4 to 0.6 of the four highest measured constants, those of Nb₂O₅, SrTa₂O₆, LaLuO₃ and a bismuth borate.", "electronic_dielectric_constant": 4.16, "static_dielectric_constant": 18.5, "mean_born_charges_e": {"Al": 3.23, "Nb": 5.65, "O": -2.32, "Ta": 5.92, "Zr": 5.03}}, "run_times": ["r²SCAN+rVV10 relaxation, perturbation theory with a field and Allen–Feldman sums in our DFT code (102 atoms): 462 s on 16 vCPUs (AMD EPYC)."]}